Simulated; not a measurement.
{"formula": "HoPO4", "space_group": "I4_1/amd", "property": "relaxed structure and ground state", "method": {"name": "rev-vdW-DF2", "program": "VASP 6.6.1", "in_general": "The crystal is relaxed with density functional theory in VASP, a plane-wave PAW code, using rev-vdW-DF2, a nonlocal van der Waals functional, with spin. DFT starts from a learned potential's guess (PET-MAD or PET-OMat) where that lies near the starting structure, and from the starting structure too where the guess goes far. A few collinear magnetic orders are tried wherever a moment survives, and the relaxation keeps the starting symmetry unless such an order lowers it. All this is at 0 K, for perfectly ordered crystals, without zero-point energy, spin–orbit coupling or a Hubbard U. VASP gives the energies, forces and stresses, and our own optimiser moves the atoms and the cell, with the stress corrected for the finite cutoff.", "caveats": ["Holding 4f in the core can leave false steps in formation energy against La and Lu, which keep it in the valence. We haven't measured them in rev-vdW-DF2. A frozen 4f shell overstates the lanthanides' contraction. In our r²SCAN tests against measured cells, insulators' volumes were typically 2% too large with Pr or Nd and 1 to 2% too small with Dy to Tm, against 0.5% too large with Y, La or Lu.", "Our PAW files hold the 4f electrons of Ho in the core, as those of a trivalent ion, so its 4f moments and levels are left out unless a method treats that shell by name."]}, "notes": ["Ho is calculated as trivalent, with its 4f electrons held in the core, so their moment and levels are left out.", "Holding 4f in the core can leave false steps in formation energy against La and Lu, which keep it in the valence. We haven't measured them in rev-vdW-DF2. A frozen 4f shell overstates the lanthanides' contraction. In our r²SCAN tests against measured cells, insulators' volumes were typically 2% too large with Pr or Nd and 1 to 2% too small with Dy to Tm, against 0.5% too large with Y, La or Lu."], "structure": {"origin_choice": 2, "cell": {"a": 6.877, "c": 6.025}, "sites": [["Ho", "4a", 0, 0.75, 0.125], ["P", "4b", 0, 0.25, 0.375], ["O", "16h", 0, 0.074, 0.2139]], "relaxed_in": "rev-vdW-DF2", "starting_structure": "a measured one from the Crystallography Open Database", "before_relaxation": {"space_group": "I4_1/amd", "origin_choice": 2, "cell": {"a": 6.877, "c": 6.018}, "sites": [["Ho", "4a", 0, 0.75, 0.125], ["P", "4b", 0, 0.25, 0.375], ["O", "16h", 0, 0.0757, 0.2165]]}}, "values": {"volume_Å3_per_atom": 11.87, "density_g_per_cm3": 6.06, "formation_energy_eV_per_atom": -3.183, "band_gap_eV": 5.99, "least_direct_gap_eV": 5.99, "magnetic_order_without_4f_moments": "none"}, "measured": ["Measured at an unlisted temperature: a = 6.877 Å and c = 6.018 Å (Ni et al., American Mineralogist 80, 21, 1995; COD 9001657). The relaxed volume is 0.1% larger. In the measured cell, the relaxed fractional coordinates put every atom within 0.02 Å of its measured place."], "notes_on_the_results": {"notes": ["Relaxed HoPO₄: space group I4_1/amd, 12 atoms in the primitive cell, 11.87 Å³ per atom, 6.06 g/cm³", "Neighbours: Ho has 8 O (4 at 2.29 and 4 at 2.37 Å) [distorted HoO₈ triangular dodecahedron]. P has 4 O at 1.55 Å. O has 1 P at 1.55 Å and 2 Ho at 2.29 and 2.37 Å. The shortest Ho–Ho distance is 3.75 Å.", "Formation energy: −3.183 eV per atom, from hcp Ho (space group P6_3/mmc), black P (space group Cmce; measured enthalpies start from red P or else from white P, which lies higher) and O₂ molecules.", "Magnetism: no moments survive from a start with parallel spins. Ho's 4f moment is left out, since its 4f electrons are held in the core.", "Band gap (rev-vdW-DF2): 5.99 eV, direct, at Γ."]}, "run_times": {"this_calculation": ["VASP, rev-vdW-DF2 single point, 2 runs (12 atoms): 40 s (32 k-points, spin-polarised, light settings) and 59 s (144 k-points) on 16 vCPUs (AMD EPYC).", "The learned potential PET-OMat, finite-difference Hessian to precondition DFT's relaxation (12 atoms): 11 s on 4 vCPUs (AMD EPYC).", "VASP, rev-vdW-DF2 relaxation (12 atoms, 32 k-points, 3 steps): 81 s on 16 vCPUs (Intel Xeon).", "VASP, rev-vdW-DF2 single point with band energies (12 atoms, 4×4×4 k-mesh, bands at 86 k-points): 83 s on 16 vCPUs (AMD EPYC).", "Together these used 71 vCPU-minutes."]}}